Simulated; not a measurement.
{"formula": "AuRhF5", "space_group": "C2/c", "property": "effective masses", "method": {"name": "r²SCAN without spin–orbit coupling or phonons, as the bare bands' conductivity masses, averaged over each edge's carriers at 300 K", "program": "The DFT code and BoltzTraP2 26.3.1", "known_error": "We have no test on magnets or on bands as narrow as its electrons', whose masses depend strongly on the functional, and whose real carriers often hop as small polarons."}, "notes": ["A carrier's mass is the harmonic mean over directions.", "The distance to the next band is the least at one k-point, among the states within 0.1 eV of the edge.", "A density-of-states mass is that of one band with both spins which would hold as many carriers.", "Spin–orbit coupling on its heavy atoms can change the masses markedly.", "The moments are held in their order, which a real crystal may have lost at 300 K. Another order, even of nearly the same energy, can halve or double a heavy mass.", "Coordinates of k are in the reciprocal axes of the conventional cell.", "The remaining notes are on the crystal's structure and ground state.", "r²SCAN can choose the wrong magnetic order, or give one to a crystal that really has none."], "caution": "Some of these results are doubtful; see the notes after them.", "structure": {"cell": {"a": 6.219, "b": 9.477, "c": 7.318, "beta": 102.2}, "sites": [["Au", "4e", 0, 0.3619, 0.25], ["Rh", "4a", 0, 0, 0], ["F", "4e", 0, 0.9194, 0.25], ["F", "8f", 0.0684, 0.1958, 0.4469], ["F", "8f", 0.1781, 0.4729, 0.9227]], "relaxed_in": "r²SCAN", "starting_structure": "a calculated one from the Alexandria database"}, "values": {"electron_mass_mₑ": 7.3, "electron_masses_by_direction_mₑ": {"at 7° from the normal to the ab plane": 5.2, "along b": 6.0, "at 7° from a": 19}, "electron_density_of_states_mass_mₑ": 6.3, "effective_density_of_conduction_states_at_300_K_per_cm3": 4e+20, "conduction_bottom_at": "near k = (0.38, 0, −0.04)", "distance_to_the_next_conduction_band_of_its_spin_eV": 0.1, "distance_to_the_conduction_bottom_of_the_other_spin_eV": 0.91, "hole_mass_mₑ": 2.7, "hole_masses_by_direction_mₑ": {"along b": 2.0, "at 3° from the normal to the ab plane": 2.5, "at 3° from a": 4.8}, "hole_density_of_states_mass_mₑ": 1.9, "effective_density_of_valence_states_at_300_K_per_cm3": 6.5e+19, "valence_top_at": "zone-boundary point k = (0, 1, 0)", "distance_to_the_next_valence_band_of_its_spin_eV": 0.12, "distance_to_the_valence_top_of_the_other_spin_eV": 0.07}, "ground_state": {"method": "r²SCAN", "program": "dft", "energy_above_hull_meV_per_atom": 99, "magnetic_order": "ferromagnetic"}, "notes_on_the_results": {"notes": ["HSE06 puts the conduction bottom at Γ, so the electrons' masses may differ from these.", "The gap of these bands, 0.58 eV, is well under HSE06's, 1.99, so their edges may be other states than the real ones, or have other shapes.", "The remaining notes are on the crystal's structure and ground state.", "Without a U, the gap in r²SCAN of a compound with moments on an open d shell can be several times too narrow."]}, "run_times": {"this_property": ["r²SCAN single point with band energies, 6 runs (14 atoms, 192 k-points, spin-polarised): from 15 s (bands at 1 k-point) to 54 s (bands at 320 k-points) on 16 vCPUs (AMD EPYC), summing to 3.3 min.", "BoltzTraP2, band interpolation and Boltzmann transport (14 atoms, 11 bands, 584 irreducible k-points): 18 s on 4 vCPUs (AMD EPYC).", "Together these used 54 vCPU-minutes."]}}